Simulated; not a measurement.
{"formula": "C2H2BF3IN", "space_group": "P2_1/c", "property": "spin–orbit splittings at the band edges", "method": {"name": "r²SCAN with spin–orbit coupling", "program": "dft", "known_error": "In our tests on 11 semiconductors with no atom heavier than tellurium, r²SCAN's split-off energies were typically 5% under the measured ones (in Carrier and Wei, arXiv:cond-mat/0403409), while its gaps are usually too narrow, and its spin splittings have had only one test against measurement (Sakano et al., arXiv:1205.3005)."}, "notes": ["The bands, and so the gap, were made self-consistent with spin–orbit coupling, with no atom moved.", "The crystal has an inversion, which with time reversal keeps every level twofold, so no band's spins are split.", "Coordinates of k are in the reciprocal axes of the conventional cell.", "The remaining notes are on the crystal's structure and ground state.", "In a crystal of molecules, the gap in r²SCAN+rVV10 was typically 35 to 45% narrower than by G₀W₀ in our tests.", "With spin–orbit coupling a gap in r²SCAN+rVV10 is usually too narrow, so it needn't be nearer the real one than the gap without."], "structure": {"cell": {"a": 9.716, "b": 8.025, "c": 7.524, "beta": 109.97}, "sites": [["C", "4e", 0.1913, 0.028, 0.3917], ["C", "4e", 0.1902, 0.111, 0.2244], ["H", "4e", 0.1278, 0.0384, 0.1009], ["H", "4e", 0.1438, 0.2352, 0.2206], ["B", "4e", 0.1686, 0.631, 0.2019], ["N", "4e", 0.1904, 0.5376, 0.0266], ["I", "4e", 0.409, 0.1366, 0.2173], ["F", "4e", 0.0604, 0.7484, 0.1257], ["F", "4e", 0.1241, 0.5105, 0.3019], ["F", "4e", 0.2999, 0.7027, 0.3052]], "relaxed_in": "r²SCAN+rVV10", "starting_structure": "a measured one from the Crystallography Open Database"}, "values": {"r²SCAN_gap_without_the_coupling_eV": 3.09, "r²SCAN_gap_with_the_coupling_eV": 2.84, "valence_top_at": "Γ", "conduction_bottom_at": "near k = (0.54, 0, −0.37)", "valence_spin_splitting_meV": 0, "valence_spin_splitting_coefficient_α_eV_Å": 0, "conduction_spin_splitting_meV": 0, "conduction_spin_splitting_coefficient_α_eV_Å": 0}, "ground_state": {"method": "r²SCAN+rVV10", "program": "dft", "energy_above_hull_meV_per_atom": 244, "magnetic_order": "none"}, "notes_on_the_results": {"notes": ["Without the coupling, the valence edge at Γ has three levels within 151 meV. With it, the second pair of levels there lies 378 meV lower than the first, and the third 649 meV lower. The closest fit to one threefold level has a split-off energy of 447 meV. That doesn't count as a value, since the fit misses one of the levels by 143 meV.", "Without the coupling, the conduction edge isn't a threefold level that lies clear of the other bands, so it gets no split-off energy.", "The remaining notes are on the crystal's structure and ground state.", "Its volume ends 7% smaller than in the measured structure from which it began. The calculation leaves out thermal and zero-point expansion."]}, "run_times": {"this_property": ["r²SCAN single point, 2 runs (40 atoms): 11 s (3×3×3 k-mesh) and 26 s (72 k-points) on 16 vCPUs (Intel Xeon).", "r²SCAN single point with band energies, 3 runs (40 atoms, 3×3×3 k-mesh): from 13 s (bands at 20 k-points) to 20 s (bands at 55 k-points) on 16 vCPUs (Intel Xeon), summing to 51 s.", "r²SCAN+SOC single point with band energies (40 atoms, 3×3×3 k-mesh, with a search for the band edges over many further k-points): 40 s on 16 vCPUs (Intel Xeon).", "Together these used 34 vCPU-minutes."]}}